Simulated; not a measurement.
{"formula": "Hf(HPO4)2·H2O", "space_group": "P2_1/c", "property": "point defect", "of": {"defect": "Fe on Hf's site"}, "method": {"name": "r²SCAN+rVV10 supercell at one k-point, searched from several starting structures in PBEsol, corrected for its size, and set against HSE06's band edges", "program": "VASP 6.6.1, with our DFT code for the band edges and the permittivity, and pydefect 0.10.1 for the correction", "known_error": "Twenty-nine levels of Ti to Cu, nearly all in tetrahedral semiconductors, were 0.2 eV from measured ones on average, but both in gaps of over 3.5 eV were 0.8 too high; formation energies were 0.5 eV off for Schottky and Frenkel pairs, nearly all in halides, and a like calculation of neutral oxygen vacancies was 0.8 eV off."}, "notes": ["Charges from +2 to −4 were calculated, in a supercell of 128 atoms whose images lie 10.2 Å apart. There, at one mean-value k-point, away from Γ, VASP relaxed 22 defect structures with PBEsol, and then, with r²SCAN+rVV10, the best at each charge that the defect held. A relaxation stops, often at its first step in the second functional, once it is predicted to gain under 4 meV more in the first or 8 meV in the second, and that gain is counted. One that runs out of steps may have up to 50 meV left. The size correction (after Kumagai and Oba) uses a static permittivity of 5.3 to 7.5 by axis.", "Only the nearest neighbours are listed, so longer bonds may be left out.", "The remaining notes are on the crystal's structure and ground state.", "The gap in r²SCAN+rVV10 is typically 20 to 30% too narrow, by our tests."], "caution": "Some of these results are doubtful; see the notes after them.", "values": {"stable_charges": null, "transition_levels": null}, "structure": {"cell": {"a": 8.872, "b": 5.125, "c": 16.065, "beta": 111.76}, "sites": [["Hf", "4e", 0.2412, 0.2498, 0.4892], ["H", "4e", 0.16, 0.1012, 0.2437], ["H", "4e", 0.2073, 0.6189, 0.2508], ["H", "4e", 0.3251, 0.77, 0.3305], ["H", "4e", 0.4286, 0.7416, 0.7302], ["P", "4e", -0.0057, 0.7502, 0.3845], ["P", "4e", 0.4779, 0.757, 0.6074], ["O", "4e", 0.0476, 0.0296, 0.9112], ["O", "4e", 0.0933, 0.2416, 0.7207], ["O", "4e", 0.1243, 0.1554, 0.5737], ["O", "4e", 0.138, 0.5642, 0.9068], ["O", "4e", 0.2719, 0.722, 0.7658], ["O", "4e", 0.3336, 0.5785, 0.5622], ["O", "4e", 0.3704, 0.1668, 0.908], ["O", "4e", 0.437, 0.0377, 0.5737], ["O", "4e", 0.4769, 0.2459, 0.7893]], "relaxed_in": "r²SCAN+rVV10", "starting_structure": "a calculated one from the Materials Project"}, "ground_state": {"method": "r²SCAN+rVV10", "program": "our DFT code", "energy_above_hull_meV_per_atom": 0, "magnetic_order": "none"}, "notes_on_the_results": {"notes": ["The band edges are HSE06's, by our DFT code, 7.7 eV apart. Aligned by the mean electrostatic potential, HSE06's valence-band top lies 0.85 eV below r²SCAN+rVV10's, and its conduction-band bottom 0.52 eV above r²SCAN+rVV10's, whose gap is 6.31 eV with the supercell's settings. These values leave out spin–orbit coupling, which narrows the ground state's gap by 0.05 eV. Unless it is said below, a deep level stays put while those edges move, so its depth changes by that edge's shift.", "The defect's levels aren't settled, since at a charge of +2, +1, 0, −2 and −4 a run didn't finish or didn't settle.", "The study goes on without counting those runs of the defect, so none of the numbers below is settled. That leaves no calculated state at a charge of +2, +1, −2 and −4, though one there may be stable. It may lie far lower, so any formation energy below may be far too high, and any charge beyond those that were calculated is a guess. As the Fermi level rises through the gap, the defect's charge goes from 0 to −1. (0/−1) lies 1.78 eV above the valence-band top and 5.89 eV below the conduction-band bottom.", "At a charge of −1, with five unpaired electrons and 87% of the atoms' spin on one Fe, it has 6 O at 1.97 to 2.03 Å, where Hf had 6 O at 2.04 to 2.08 Å. At a charge of 0, with four unpaired electrons and 89% of the atoms' spin on one Fe, it has 6 O at 1.86 to 2.01 Å, where Hf had 6 O at 2.04 to 2.08 Å.", "Formation energy, not settled: 0.07 eV with the Fermi level in mid-gap (2.13 eV at the valence-band top and −3.77 eV at the conduction-band bottom), under the conditions of growth that favour the defect most, with chemical potentials, counted from the elements at 0 K, of −3.13 eV for Fe and −10.42 eV for Hf, in equilibrium with O₂ gas at 1000 K and 1 bar, solid (H₃PO₄)₂·H₂O from the Materials Project, solid FePO₄·H₂O from the Materials Project and solid FeHP₂O₇ from the Materials Project. Where the energy is below zero, the defect would form until it had moved the Fermi level.", "At a charge of 0 the defect can capture an electron from the conduction-band bottom, which frees 5.89 eV. Its luminescence isn't settled, since its levels aren't, so these numbers are only for information. The atoms then move, by 2.8 amu^½ Å in mass-weighted distance, and give 1.09 eV to phonons, so the emission peaks at 4.81 eV. Of that relaxation, 0.38 eV is the correction for the cell's size, mostly for the ions' polarisation beyond it. The motion and its forces are only those within the cell. By the forces that set off that motion, the phonons' mean energy is 112 meV, and so the Huang–Rhys factor is 9.7. That makes the band 0.82 eV wide at half its height in the cold, and 0.83 eV at 300 K. The two states' parabolas cross 5.3 eV up, which is the classical barrier to capture without light. Any error in HSE06's gap passes into these energies.", "At a charge of +2, +1, 0, −2 and −4 at least one starting structure didn't settle, or rearranged the whole cell, and is left out. Where Fe has a partly filled d or f shell, its levels are less sure, since r²SCAN misplaces such a shell."]}, "run_times": {"this_property": ["Our DFT code, r²SCAN single point, 2 runs (64 atoms): 12 s (18 k-points) and 21 s (60 k-points) on 16 vCPUs (AMD EPYC).", "Our DFT code, r²SCAN single point with band energies, 3 runs (64 atoms): from 10 s (30 k-points, bands at 4 k-points) to 25 s (18 k-points, bands at 21 k-points) on 16 vCPUs (AMD EPYC), summing to 55 s.", "Our DFT code, HSE06 single point with band energies (64 atoms, 8 k-points, bands at 1 k-point): 4.8 min on 16 vCPUs (AMD EPYC).", "Our DFT code, r²SCAN DFPT Γ-point phonons, permittivity and Born charges with their ground state (64 atoms, 18 k-points): 85 min on 16 vCPUs (AMD EPYC).", "pydefect, finite-size charge corrections, 7 runs: 2 to 3 s each on 4 vCPUs (AMD EPYC), summing to 19 s.", "Its runs, timed or not, include those on the perfect crystal, and any on an element, but not those behind its hull of competing phases."]}}